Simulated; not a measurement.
{"formula": "FeNi8", "space_group": "I4/mmm", "property": "dilute substitutional solute", "of": {"solute": "Si"}, "method": {"name": "r²SCAN supercell, relaxed in a fixed cell and corrected for its strain", "program": "dft", "known_error": "In pure non-magnetic metals, plain r²SCAN missed 22 measured heats of solution by 0.13 eV on average and up to 0.5, 32 changes of volume by 0.6 Å³ and up to 3.8, with transition metals' the worst, and 18 bindings with a vacancy by 0.07 eV and up to 0.2, and all three heats at saturation were 0.3 to 0.7 eV too high; no compound was checked; no magnet was checked in this functional."}, "notes": ["One atom of Si took the place of one of Fe or Ni in a ferromagnetic supercell of 72 atoms that repeats every 10.2 Å, and the atoms were relaxed in the fixed cell. Each of three unlike sites was calculated.", "An element's sites are numbered in the order in which the structure lists them.", "The remaining notes are on the crystal's structure and ground state.", "r²SCAN can give a metal moments that are too large, or that the real one lacks, and can choose the wrong order."], "structure": {"cell": {"a": 7.401, "c": 3.489}, "sites": [["Fe", "2a", 0, 0, 0], ["Ni", "8h", 0.3339, 0.3339, 0], ["Ni", "8i", 0.3333, 0, 0]], "relaxed_in": "r²SCAN", "starting_structure": "a calculated one from the Alexandria database"}, "values": {"replaces": "Fe", "heat_of_solution_from_its_element_eV": -1.46, "chemical_potential_of_the_replaced_atom_for_that_heat_from_its_element_eV": -0.54, "heat_of_solution_at_saturation_eV": 0.29, "change_of_volume_Å3_per_solute_atom": -1.4}, "ground_state": {"method": "r²SCAN", "program": "dft", "energy_above_hull_meV_per_atom": 0, "magnetic_order": "ferromagnetic"}, "notes_on_the_results": {"notes": ["Its heat of solution on Fe is −1.46 eV, counted from Si (space group Fd-3m), so dissolving it gives off heat. That is for the growth of the host that favours the solute most, with a chemical potential, counted from the element at 0 K, of −0.54 eV for Fe, in equilibrium with elemental Ni. The heat would be −1.16 eV on Ni1 and −1.15 eV on Ni2, in the growth that favours each. So those differences needn't be site preferences. The Si prefers the site of Fe to that of Ni1 by 0.31 eV where the host is grown poorest in Fe, and the site of Fe to that of Ni1 by 0.27 eV where it is poorest in Ni. At saturation the heat on Fe is 0.29 eV, with chemical potentials, counted from the elements at 0 K, of −1.75 eV for Si and −0.54 eV for Fe, in equilibrium with elemental Ni and solid Ni₃Si from the Materials Project. The higher the heat at saturation, the less dissolves.", "With the Si on Fe, relaxing moves the nearest atoms: 12 Ni by 0.02 Å inwards. The Si stays on the site, and as nearest neighbours has 12 Ni at 2.45 Å. By the cell's stress and the host's bulk modulus, each atom of Si would shrink the crystal by 1.4 Å³, or 13% of a mean atom's volume. The Si has next to no moment. It changes the crystal's net moment by −4.30 μB.", "On Ni1 the Si would change the volume by +0.4 Å³, and has 10 Ni at 2.41 to 2.47 Å and 2 Fe at 2.58 Å. On Ni2 it would change the volume by +0.3 Å³, and has 11 Ni at 2.40 to 2.48 Å and 1 Fe at 2.57 Å.", "No site between the atoms was calculated. Each cell was relaxed again after the Si had been pushed 0.3 Å off its place, so that no symmetry could hold it. That gained no more than 0.02 eV. A lower form may still have been missed. Zero-point motion and the entropy of vibrations are left out."]}, "run_times": {"this_property": ["Choice of a supercell: 3 s on 16 vCPUs (AMD EPYC).", "r²SCAN single point (9 atoms, 1,536 k-points, spin-polarised): 30 s on 4 vCPUs (AMD EPYC 9R45).", "r²SCAN single point, 5 runs (spin-polarised): from 20 s (9 atoms, 1,536 k-points) to 11 min (72 atoms, 192 k-points) on 16 vCPUs (Intel Xeon), summing to 26 min.", "r²SCAN relaxation in a fixed cell, 9 runs (72 atoms, 3×3×3 k-mesh, spin-polarised): from 85 s (4 steps) to 10 min (5 steps) on 16 vCPUs (Intel Xeon), summing to 48 min.", "Together these used 20 vCPU-hours.", "Its runs, timed or not, include those on the perfect crystal, but not any shared ones behind its elements' energies and its competing phases."]}}